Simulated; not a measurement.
{"formula": "Bi2O3", "space_group": "P-42_1c", "property": "barrier to an ion's migration", "of": {"ion": "Bi", "charge": 3, "mechanism": "vacancy", "path": "the easiest"}, "method": {"name": "HSE06 in a supercell, on paths from nudged elastic bands in the learned potential PET-MAD", "program": "The DFT code, with UPET 0.3.1 and ASE 3.30 for the paths", "known_error": "In our tests on 21 barriers of charged defects in insulators, nearly all of them vacancies, HSE06 missed the measured one by 0.16 eV on average and was too low in 17, where r²SCAN missed by 0.13 eV; none of those had a charge of over 2, for which supercells err more."}, "notes": ["The barrier is the least energy, above the lowest form of one isolated vacancy, at which the hops that were found join into an endless path. The energy to make the vacancy, its binding to other defects, and zero-point motion are left out.", "The potential's own figures come from structures that the learned potential PET-MAD relaxed and DFT didn't. The potential was trained on r²SCAN, and has no notion of charge.", "HSE06 samples the supercell's whole zone with one special k-point.", "Within one search, any second potential only recalculates the energies, with no atom moved, and its figures aren't given here.", "The search follows a limited number of forms and hops, and can miss a lower path.", "Fixed settings of the search for hops, unless a run says otherwise: BFGS relaxes the defect's forms to 0.015 eV/Å or for 150 steps, whichever comes first. Each hop is first relaxed halfway along, in up to 5 of the roomiest ways past the atoms in between. Only hops that may bear on a barrier, and a few more, get a band, by one of those ways. Another way gets one only if its middle lies below that band's top, so a lower way can be missed. A band starts with 5 to 9 images between its ends, and has springs of 1 eV/Å² and the improved tangent. FIRE moves it to 0.3 eV/Å or for 25 steps, and then, with its top image climbing and looser limits for the others, to 0.04 eV/Å or for 80 steps. A band that passes a resting place is split there. A top image that hasn't settled is then moved on its own, by BFGS. A hop is given up if its ends relax to other places, if over 0.12 eV/Å is left on its top image, or if an atom jumps over 2.2 Å between images. In a larger cell BFGS relaxes each form and saddle to 0.01 eV/Å or for 110 steps, with a saddle kept from moving along its unstable mode, or along its band if none is found. It counts as lost there if its fastest atom's distance to one of its 4 nearest neighbours changes by over 0.3 Å. Any band still running 120 minutes into the search is stopped, and so is any relaxation at 180 minutes.", "Fixed settings of the denser bands in PET-MAD: up to 12 hops that still have no saddle, and may decide the easiest path or the barrier that was asked for, get such bands from two starts, and keep the lower. Those have 7 to 35 images between their ends, whatever number the run has set, and springs of 5 eV/Å². FIRE moves them whole for up to 250 steps, and only then do their top images climb, by BFGS. They are given up 220 minutes into the search, and in this potential the search's other two limits on time are 180 minutes longer than usual.", "Fixed settings of DFT's correction of a hop: it takes up to 10 quasi-Newton steps, which start from the potential's force constants and move no atom over 0.2 Å. They end once the next is predicted to change the energy by under 0.02 eV, or 0.06 after the last that is allowed, and that change is added. A saddle whose first forces reach 0.15 eV/Å (rms) is also tested by a step off it, if any step is left. HSE06 takes its own such steps after the semilocal functional's, from that one's geometry and force constants wherever it has settled the cell.", "The values leave out spin–orbit coupling.", "The remaining notes are on the crystal's structure and ground state.", "A real form can lie above another if it is made at high pressure or temperature. DFT can also misrank two forms, as r²SCAN puts rutile above anatase, and hcp Co above bcc.", "With spin–orbit coupling a gap in r²SCAN is usually too narrow, so it needn't be nearer the real one than the gap without."], "caution": "Some of these results are doubtful; see the notes after them.", "values": {"barrier_eV": 0.91, "path_crosses_the_crystal": "along c", "hops_calculated_in_DFT": [{"between": "two Bi sites", "length_Å": 3.69, "saddle_above_the_lowest_form_eV": 0.91}, {"between": "two Bi sites", "length_Å": 4.08, "direction": "in the ab plane", "saddle_above_the_lowest_form_eV": 0.93}, {"between": "two Bi sites", "length_Å": 3.81, "direction": "in the ab plane", "saddle_above_the_lowest_form_eV": 1.86}], "energy_above_the_lowest_form_eV": {"the plain vacancy": 0.0, "the form that turned up along a path": 0.04}, "neighbours_of_the_moving_ion": {"at_the_limiting_saddle": "4 O at 2.12 to 2.23 Å", "nearest_other_atom_there": "O at 2.91 Å", "nearest_O_when_it_is_on_its_lattice_site": "4 at 2.11 to 2.38 Å"}, "by_the_learned_potential_alone": {"barrier_without_size_correction_eV": null, "energies_along_the_limiting_hop_without_size_correction_eV": [0.57, 0.58, 0.64, 0.31, 0.1, 0.02, 0.07, 0.3, 0.9, 1.29, 1.31, 1.3, 1.26, 1.22, 1.19, 1.16, 1.12, 1.05, 1.05, 1.04, 0.63, 0.27, 0.16, 0.24, 0.4, 0.58, 1.11, 1.27, 1.05, 0.89, 0.79, 0.71, 0.64, 0.58, 0.57, 0.57, 0.56], "limiting_hop_bows_by_Å": 0.8}}, "structure": {"cell": {"a": 7.851, "c": 5.637}, "sites": [["Bi", "8e", 0.0271, 0.2586, 0.243], ["O", "4d", 0, 0.5, 0.4018], ["O", "8e", 0.1794, 0.2111, 0.5467]], "relaxed_in": "r²SCAN", "starting_structure": "a measured one from the Crystallography Open Database"}, "ground_state": {"method": "r²SCAN", "program": "dft", "energy_above_hull_meV_per_atom": 8, "magnetic_order": "none"}, "notes_on_the_results": {"notes": ["The supercell has 80 atoms and repeats every 11.3 Å, with the crystal's lattice held. The vacancy is made by removing Bi³⁺, against a uniform background charge, so no polaron goes with it. A real vacancy may take a lower charge than that. The lattice is r²SCAN's, and HSE06's own could give another barrier. The potential has no notion of charge, so its own energies may be those of another charge.", "As the potential relaxes it in this supercell, without DFT, the vacancy can rest in several forms. The lowest turned up only along one of the paths, and is on a single site (2 atoms of O have moved up to 1.3 Å). Another, which is 0.56 eV higher, is on a single site. As DFT relaxed the form that turned up along a path, an atom moved 1.1 Å, so its energy may be another form's.", "The potential, which knows no charge, moves atoms of another element by over 0.7 Å, so DFT also started the charged vacancy without that move. From both starts DFT left those atoms in the same places, to within 0.6 Å, though these needn't be where the potential put them.", "The potential's figures are counted from its own lowest form, which it puts 0.56 eV below the one that is lowest in HSE06.", "The path passes a resting place that DFT didn't calculate, and that the potential, on a structure that it alone relaxed, puts within 0.16 eV of the lowest form. If DFT had it lower than that form, the barrier would be higher by the difference.", "The barrier isn't corrected for the strain between the defect and its periodic copies, which is often worth 0.1 eV. The potential's correction, from a cell of 320 atoms (19.3 Å), wasn't applied, since the potential misses HSE06's energy for a form or saddle here by over 0.2 eV. With the larger cell's energies, the potential's own barrier would go from 1.31 to 0.87 eV. No elastic band was run there, and its forms and saddles were only relaxed again, so one of them may have turned into another. By a sum over point charges, the charge's interaction with its copies makes the barrier too high by about 0.8 eV divided by the static permittivity, which wasn't calculated.", "In the potential, and before any correction for the cell's size, the limiting hop has a resting place on the way, 1.14 eV below the saddle.", "For comparison, r²SCAN by the DFT code puts the limiting saddle 0.92 eV above the same form of the vacancy, in the same supercell, where HSE06 has 0.91.", "On the vacancy as r²SCAN had relaxed it, HSE06 found forces of 0.27 eV/Å (rms), and took 1 step, which moved atoms by up to 0.09 Å. On the saddle as r²SCAN had relaxed it, HSE06 found forces of 0.28 eV/Å (rms), and took 1 step, which moved atoms by up to 0.08 Å.", "Of 9 candidate hops, the potential has a finished band for 5. With no correction for the cell's size, it has the limiting hop's top at 1.31 eV. The lowest hop that this calculation left to the potential is one of 3.98 Å, with its top at 2.27 eV. Those with no finished band include one of 4.09 Å, whose roughly relaxed middle lies at 1.58 eV.", "The potential's own barrier has no value, since the vacancy's forms shift against each other by 1.26 eV between supercells of 80 and 320 atoms. Taken as they stand, its energies give 1.31 eV in this supercell.", "The remaining notes are on the crystal's structure and ground state.", "The crystal lies 8 meV per atom above another structure of this formula, a measured one (COD 1526458) in space group P2_1/c.", "Without spin–orbit coupling, a wide gap in r²SCAN of an oxide of Bi is typically within about 10% of the measured edge of absorption."]}, "run_times": {"this_property": ["HSE06 single point, 31 runs: from 24 s (20 atoms, 16 k-points) to 2.3 min (79 atoms, 1 k-point, charged cell) on 16 vCPUs, summing to 44 min.", "The learned potential PET-MAD, relaxations and nudged elastic bands for a vacancy's hops, then single points of the smaller cell in PET-OMat (79 atoms, at least 5 paths, minima and saddles relaxed again with 319 atoms): 2.6 h on 16 vCPUs (Intel Xeon).", "The learned potential PET-MAD, finite-difference Hessian to precondition DFT's steps, 6 runs (79 atoms): 51 to 63 s each on 4 vCPUs (Intel Xeon), summing to 5.5 min.", "r²SCAN single point, 3 runs (79 atoms, 1 k-point, charged cell): 74 to 77 s each on 4 vCPUs (AMD EPYC), summing to 3.8 min.", "r²SCAN single point, 38 runs (79 atoms, 1 k-point, charged cell): 27 to 41 s each on 4 vCPUs (AMD EPYC), summing to 20 min.", "Together these used 56 vCPU-hours."]}}